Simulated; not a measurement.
{"formula": "YSc2AuC", "space_group": "P4/mmm", "property": "electric field gradients and quadrupole couplings", "method": {"name": "r²SCAN", "program": "dft", "known_error": "These runs use's own PAW data, which differ from the ground state's."}, "notes": ["The gradients are for atoms at rest. Vzz is the tensor's principal value of largest size. A coupling is the size of eQVzz/h, for the isotope's tabulated quadrupole moment Q (Stone, IAEA, INDC(NDS)-0833, 2021).", "Spin–orbit coupling is left out, which can move the gradients at and beside Au. In our tests it moved some heavy elements' by next to nothing, and Bi's in Bi₂Se₃ by over half."], "caution": "Some of these results are doubtful; see the notes after them.", "values": {"sites": {"Y": {"Vzz_1e21_V_per_m2": -17.7, "asymmetry": 0.0}, "Sc": {"Vzz_1e21_V_per_m2": -13.5, "asymmetry": 0.03, "isotope": "45Sc", "quadrupole_coupling_size_MHz": 72.0, "highest_NQR_line_MHz": 15.4}, "Au": {"Vzz_1e21_V_per_m2": -29.2, "asymmetry": 0.0, "Vzz_axis": "along c", "isotope": "197Au", "quadrupole_coupling_size_MHz": 386, "highest_NQR_line_MHz": 193}, "C": {"Vzz_1e21_V_per_m2": 0.8, "asymmetry": 0.0}}}, "structure": {"cell": {"a": 4.44, "c": 4.944}, "sites": [["Y", "1a", 0, 0, 0], ["Sc", "2e", 0, 0.5, 0.5], ["Au", "1c", 0.5, 0.5, 0], ["C", "1b", 0, 0, 0.5]], "relaxed_in": "r²SCAN", "starting_structure": "a calculated one from the Alexandria database"}, "ground_state": {"method": "r²SCAN", "program": "dft", "energy_above_hull_meV_per_atom": 57, "magnetic_order": "none"}, "notes_on_the_results": {"notes": ["By Löwdin's projections in the DFT code, Au's d orbitals hold 9.60 electrons, and dxy + dx²−y² − (dxz + dyz)/2 − dz² is −0.01, with z along the axis of Vzz. These counts move charge from anions to cations, so they compare only between sites with like neighbours, and to about 0.03 electron. A positive imbalance makes Vzz more positive, but uneven p orbitals, which aren't counted, often outweigh it.", "The gradient at Au is less sure than the known error says. Those of linear gold(I) were 11 to 38% too small, and those of square-planar gold(III) up to 1.9 mm/s off, most of all where the measured one is near zero.", "At Y, Sc and C, a coarser mesh of k-points may change the gradient by up to a quarter, or by 0.04 × 10²¹ V/m² where it is small."]}, "run_times": {"this_property": ["r²SCAN single point with electric field gradients (5 atoms, 4,050 k-points): 42 s on 4 vCPUs (Intel Xeon).", "r²SCAN single point with electric field gradients on a coarser k-mesh as a check (5 atoms, 1,764 k-points): 18 s on 4 vCPUs (Intel Xeon).", "r²SCAN single point (5 atoms, 896 k-points): 11 s on 4 vCPUs (AMD EPYC).", "Together these used 4.7 vCPU-minutes."]}}